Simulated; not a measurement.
{"material": "an amorphous solid of 40.0% P₂O₅, 20.0% Al₂O₃, 35.0% Na₂O, 5.0% K₂O by moles", "nominal_atomic_percent": {"Al": 8.0, "K": 2.0, "Na": 14.0, "O": 60.0, "P": 16.0}, "how_its_cells_were_made": "The learned potential PET-MAD-S 1.6 cooled 6 melts of about 100 atoms (starting temperature 3300 to 4100 K) at 73 to 91 K/ps, with its pressure corrected to DFT's, to 45% of their starting temperature, and then to 300 K in a few ps. VASP, in r²SCAN+rVV10 without spin, then relaxed each glass's atoms and volume at 0 K. Springs kept the hot anions from pairing. So fast a quench leaves more disorder than a real glass has, and the composition may really crystallise or unmix.", "cell": "Number 6 of 6. One cell's values scatter about the glass's.", "atoms_in_the_cell": {"Al": 8, "K": 2, "Na": 14, "O": 60, "P": 16}, "structure": {"method": "A learned potential's quench, last relaxed in r²SCAN+rVV10 by our DFT code.", "cubic_cell_side_angstrom": 10.975, "positions_angstrom": {"Al": [[1.05, 6.37, 3.06], [1.87, 5.21, 0.33], [1.25, 8.94, 1.57], [7.8, 9.71, 2.27], [3.79, 6.39, 6.61], [4.29, 6.18, 3.74], [4.08, 7.95, 9.16], [10.57, 8.88, 4.33]], "K": [[9.24, 1.78, 10.78], [2.39, 3.29, 3.38]], "Na": [[6.55, 1.25, 5.53], [9.74, 4.55, 1.82], [0.44, 4.05, 6.04], [6.66, 4.29, 2.07], [0.51, 3.21, 9.35], [0.18, 9.17, 8.89], [6.92, 5.86, 5.14], [8.24, 3.9, 7.35], [5.93, 8.67, 7.14], [4.42, 2.71, 7.81], [4.62, 9.1, 4.39], [4.89, 1.23, 2.86], [5.76, 5.24, 9.59], [9.21, 6.98, 7.18]], "O": [[3.28, 1.26, 0.3], [4.09, 4.52, 6.14], [0.5, 2.13, 4.63], [8.89, 8.36, 1.67], [6.44, 3.66, 5.87], [10.25, 2.56, 7.51], [1.83, 10.05, 7.52], [2.33, 3.53, 0.64], [0.07, 10.67, 3.88], [7.32, 2.57, 9.04], [6.59, 8.83, 9.24], [4.04, 9.68, 8.63], [9.34, 5.11, 5.84], [0.62, 8.91, 5.79], [9.69, 4.33, 10.43], [8.87, 9.18, 10.24], [6.56, 10.06, 5.47], [2.87, 8.05, 6.51], [9.46, 6.78, 10.73], [4.83, 7.04, 2.26], [0.16, 6.99, 8.24], [7.47, 5.27, 0.23], [5.85, 0.86, 7.78], [4.76, 6.81, 8.06], [2.78, 10.14, 5.13], [10.29, 0.25, 8.61], [2.79, 8.18, 1.38], [9.13, 1.37, 4.15], [7.51, 0.18, 9.64], [1.67, 10.65, 1.37], [8.26, 0.99, 7.33], [0.78, 1.48, 10.79], [9.96, 7.24, 4.75], [7.0, 0.56, 3.07], [10.3, 0.44, 6.11], [5.21, 4.65, 3.88], [8.18, 5.66, 8.82], [9.02, 0.12, 1.91], [2.2, 5.74, 7.37], [2.6, 5.96, 3.63], [0.0, 5.19, 3.93], [7.59, 7.85, 5.75], [0.03, 8.64, 0.29], [4.72, 7.89, 10.83], [8.83, 9.54, 4.28], [8.51, 5.55, 3.49], [0.65, 8.18, 3.02], [1.39, 5.25, 9.62], [0.76, 5.83, 1.44], [4.55, 2.4, 4.8], [2.36, 7.51, 9.27], [6.78, 8.74, 3.4], [3.48, 5.89, 0.52], [4.76, 6.95, 5.2], [4.63, 2.94, 1.5], [6.88, 9.81, 0.66], [8.31, 2.59, 2.13], [3.05, 1.11, 8.31], [4.25, 3.32, 9.97], [2.09, 10.44, 9.94]], "P": [[5.08, 3.77, 5.2], [1.87, 0.55, 0.13], [7.11, 1.22, 8.46], [10.6, 0.93, 4.62], [8.61, 5.37, 10.24], [9.62, 5.77, 4.5], [2.87, 10.65, 8.53], [9.55, 8.18, 0.33], [3.96, 7.26, 1.01], [3.71, 2.88, 0.32], [1.5, 6.4, 8.57], [2.07, 9.25, 6.09], [7.32, 9.67, 10.19], [7.44, 9.01, 4.81], [9.87, 1.11, 7.49], [8.34, 1.23, 2.75]]}}, "density": {"method": "The volume that VASP's r²SCAN+rVV10 gave after the learned potential's quench.", "known_error": "It was 4% from the measured density (root mean square) in 45 oxide glasses and dense films.", "g_per_cm3": 2.6}, "thermal_conductivity": {"method": "Calculated by the harmonic theory of Allen and Feldman, in r²SCAN+rVV10 without spin, by our plane-wave PAW DFT code. That relaxed the cell's atoms again at its volume, to 0.003 eV/Å, and found its force constants by perturbation theory, at 500 eV and Γ. They were interpolated to 4×4×4 wavevectors, with the long-ranged forces of the Born charges. A mode's diffusivity sums its couplings to the others by the heat flux, and we gave that sum's delta function a Gaussian's standard deviation of 1.3 meV, which is four spacings of the lower half of the modes. The modes have Bose–Einstein statistics, and the structure is frozen at every temperature. Anharmonicity, the long free paths of sound waves, any electrons' heat and a film's interfaces are left out.", "known_error": "It usually reads low, and it failed its check on films. For about 55 bulk oxide glasses at room temperature, it gave a median 0.8 of the measured value, and 0.65 to 1.1 for eight in ten. About a quarter of those were measured as diffusivities, which we multiplied by our own heat capacities. For 19 oxide and nitride films the median was 0.8 too, but that range was 0.5 to 1.6, and it predicted the changes between one laboratory's films no better than assuming none. In–Zn and In–Ga–Zn oxides read 0.45 to 0.75, and no oxide of Hf or Zr could be checked. Other temperatures are nearly unchecked, and the cold values can be much lower still, as Si₃N₄'s was at 100 K.", "at_300_k_w_per_m_k": 0.641, "along_x_y_and_z_at_300_k_w_per_m_k": [0.553, 0.62, 0.752], "by_temperature_w_per_m_k": {"100 K": 0.389, "150 K": 0.496, "200 K": 0.562, "250 K": 0.608, "300 K": 0.641, "400 K": 0.687, "500 K": 0.715, "600 K": 0.734}}, "dielectric_response": {"method": "Perturbation theory in r²SCAN+rVV10 by our DFT code, on a shifted 2×2×2 mesh, with the ions' part from the harmonic modes at Γ. One soft mode can dominate that part in a cell.", "known_error": "These weren't themselves checked against measurements. In 356 oxide cells both constants were a median 2% above those of a method in VASP, whose static constant erred by about 25% against measured oxides. That one was 1.6 to 1.8 times too high for five of nine films with much La or Zr, and only 0.4 to 0.6 of the four highest measured constants, those of Nb₂O₅, SrTa₂O₆, LaLuO₃ and a bismuth borate.", "electronic_dielectric_constant": 2.29, "static_dielectric_constant": 6.41, "mean_born_charges_e": {"Al": 2.72, "K": 1.16, "Na": 1.09, "O": -1.53, "P": 3.27}}, "run_times": ["r²SCAN+rVV10 relaxation, perturbation theory with a field and Allen–Feldman sums in our DFT code (100 atoms): 420 s on 16 vCPUs (AMD EPYC)."]}